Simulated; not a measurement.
{"material": "Fm-3m Rh(100) on Pm-3m Ti₃InN(100)", "family": "joints between two conductors", "design": {"substrate": "Ti3InN", "film": "Rh", "fit": 1}, "method": "One abrupt interface between two stoichiometric slabs in vacuum, at 0 K, with the film strained to the substrate. Each crystal was relaxed beforehand in r²SCAN+rVV10 in VASP. The learned potential PET-MAD ranked its faces and endings, and with D3 chose the arrangement, and but for a ferromagnet set the film's thinning and inner displacements and each slab's far face, which DFT holds as they are. r²SCAN+rVV10 in our DFT code (PAW, 480 eV, dipole correction) relaxed up to 6 Å on each side of the interface, and the same atoms of each slab alone, for up to three pairs of endings. The values are those of the pair with the highest work of separation less what its two cuts cost in the potential.", "check_against_measurements": {"summary": "The works were compared with published values for 30 pairs. The 6 pairs of solid elements, whose values rest on estimated surface energies, were 0.27 J/m² off (root mean square), but the 24 of a metal on a carbide, nitride or boride, mostly measured as liquid drops and then raised by 28% (the median by which the solid metals' calculated surface energies exceed their liquids' measured surface tensions), were 1.3 J/m² too high on average, and their differences hardly beat predicting none (1.15 against 1.26 J/m²). The work functions of 41 faces, nearly all of elements, were 0.31 eV off, and 0.11 eV too low on average. Works between other compounds, and the distance, are unchecked. About a fifth of the library was added after this comparison: most of its magnets, ordered alloys and semimetals, every crystal of over 24 atoms, and those with Pr, Nd or a noble gas.", "properties": {"work of separation": {"bar": "missed, with an error in a change of 1.18 J/m², against a bar of 0.45 and 1.44 for predicting no change", "least_change_taken_as_resolved": "1.45 J/m²"}, "contact potential": {"bar": "missed, with an error in a change of 0.41 eV, against a bar of 0.30 and 0.82 for predicting no change", "least_change_taken_as_resolved": "0.45 eV"}}}, "known_limit": "Where a line on other endings gives only their values, their warnings weren't printed. Such an ending may have a field, charge in its bands, next to no gap or rearranged atoms, as about half of those in a test of junctions did.", "warnings": ["Nothing tests whether the two crystals would react, or whether this interface could be grown. Other faces, endings or oxygen contents can give very different values."], "substrate": {"formula": "Ti3InN", "space_group": "Pm-3m", "lattice_lengths_A": [4.179, 4.179, 4.179], "face": "(100)", "cells_in_the_ending": 1, "outer_planes_before_relaxing": "Ti₂N, TiIn at 2.1 Å", "bare_work_function_eV": 3.65}, "film": {"formula": "Rh", "space_group": "Fm-3m", "lattice_lengths_A": [3.795, 3.795, 3.795], "face": "(100)", "cells_in_the_ending": 1, "outer_planes_before_relaxing": "Rh, Rh at 1.9 Å", "bare_work_function_eV": 5.18}, "fit": "5 cells of Rh(100) on 2 of Ti₃InN(100), with [031] along [011], in 34.9 Å² and 65 atoms; the film is strained by −1.5% and −1.5% in the plane and +1.4% along its normal", "values": {"work_of_separation_J_per_m2": 5.27, "shortest_distance_across_A": 2.1, "contact_potential_eV": 1.54}, "standard_errors": {}, "definitions": {"work_of_separation_J_per_m2": "The energy to part the interface into two relaxed slabs, with the film still strained.", "shortest_distance_across_A": "The shortest distance between an atom of the substrate and one of the film.", "contact_potential_eV": "The film's work function less the substrate's, on the bare faces that join."}, "search": ["the learned potential PET-MAD, with D3's dispersion, relaxed 32 placings of 2 pairs of endings, and has a work of separation of 5.81 J/m² for this one", "Ti₃InN ends, before relaxing and in one cell of its face, in Ti₂N, TiIn at 2.1 Å"], "other_endings": ["in the same DFT with Ti₃InN ending in TiIn, Ti₂N at 2.1 Å, which ranks 0.85 J/m² behind: contact potential +0.86 eV and work of separation 4.43 J/m²"], "bonding": "shortest distance across 2.10 Å (Rh–N, the film's atom first); contacts within 1.17 times their covalent radii and 0.7 Å of both atoms' shortest: Rh–N 2.9 per nm² at 2.10 Å, Rh–Ti 34.4 per nm² at 2.38–2.79 Å", "structure": {"cell_A": [[4.179, 4.179, 0.0], [-4.179, 4.179, 0.0], [0.0, 0.0, 38.4]], "symbols": "Ti In Ti Ti N Ti In Ti Ti N Ti In Ti Ti N Ti In Ti Ti N Ti In Ti Ti N Ti In Ti Ti N Rh Rh Rh Rh Rh Rh Rh Rh Rh Rh Rh Rh Rh Rh Rh Rh Rh Rh Rh Rh Rh Rh Rh Rh Rh Rh Rh Rh Rh Rh Rh Rh Rh Rh Rh", "substrate_atoms": 30, "positions_from_the_learned_potential_A": [[2.09, 2.09, 7.27], [-0.0, 8.35, 7.08], [-0.0, 2.09, 9.2], [-2.09, 4.18, 9.2], [2.09, 2.09, 9.32], [-2.09, 6.27, 11.36], [0.0, 0.0, 11.35], [-0.01, 2.11, 13.42], [-2.11, 4.18, 13.42], [2.09, 2.09, 13.42], [2.09, 2.09, 15.49], [0.0, 0.01, 15.49], [0.05, 2.55, 17.94], [-2.54, 4.23, 17.94], [2.09, 2.09, 17.4], [2.09, 6.27, 7.27], [-0.0, 4.18, 7.08], [-0.0, 6.27, 9.2], [2.09, 4.18, 9.2], [2.09, 6.27, 9.32], [-2.09, 2.09, 11.36], [0.0, 4.18, 11.35], [0.0, 6.25, 13.42], [2.11, 4.19, 13.42], [-2.09, 2.09, 13.49], [-2.09, 2.1, 15.59], [0.0, 4.18, 15.49], [-0.05, 5.82, 17.94], [2.55, 4.14, 17.94], [-2.08, 2.09, 17.58], [1.25, 3.77, 31.32], [0.41, 5.44, 29.47], [-0.42, 7.11, 27.56], [0.41, 5.44, 25.64], [-0.43, 7.11, 23.73], [0.44, 5.45, 21.83], [-0.4, 7.14, 19.9], [-0.42, 7.11, 31.32], [2.92, 4.6, 29.47], [-2.09, 2.1, 27.56], [2.92, 4.61, 25.64], [-2.09, 2.1, 23.75], [2.91, 4.63, 21.83], [-2.09, 2.1, 19.67], [0.42, 1.26, 31.32], [-0.42, 2.93, 29.47], [-1.26, 4.61, 27.56], [-0.42, 2.94, 25.64], [-1.26, 4.61, 23.73], [-0.45, 2.92, 21.84], [-1.23, 4.59, 19.9], [-1.26, 4.6, 31.32], [2.09, 2.1, 29.47], [1.25, 3.77, 27.56], [2.08, 2.1, 25.64], [1.25, 3.76, 23.73], [2.08, 2.1, 21.79], [1.22, 3.79, 19.9], [-2.09, 2.1, 31.32], [-2.93, 3.77, 29.47], [0.41, 1.26, 27.56], [-2.93, 3.77, 25.64], [0.42, 1.26, 23.73], [-2.92, 3.74, 21.83], [0.4, 1.23, 19.9]], "relaxed_positions_A": [[2.09, 2.09, 7.27], [-0.0, 8.35, 7.08], [-0.0, 2.09, 9.2], [-2.09, 4.18, 9.2], [2.09, 2.09, 9.32], [-2.09, 6.27, 11.36], [0.0, 0.0, 11.35], [-0.0, 2.17, 13.44], [-2.16, 4.18, 13.44], [2.09, 2.09, 13.41], [2.09, 2.09, 15.48], [0.0, 0.0, 15.55], [0.04, 2.52, 17.93], [-2.51, 4.22, 17.93], [2.09, 2.09, 17.4], [2.09, 6.27, 7.27], [-0.0, 4.18, 7.08], [-0.0, 6.27, 9.2], [2.09, 4.18, 9.2], [2.09, 6.27, 9.32], [-2.09, 2.09, 11.36], [0.0, 4.18, 11.35], [0.01, 6.2, 13.44], [2.17, 4.19, 13.44], [-2.09, 2.09, 13.47], [-2.09, 2.09, 15.58], [0.0, 4.18, 15.55], [-0.04, 5.85, 17.93], [2.51, 4.15, 17.93], [-2.09, 2.09, 17.59], [1.26, 3.76, 31.33], [0.42, 5.44, 29.48], [-0.42, 7.11, 27.57], [0.42, 5.44, 25.65], [-0.42, 7.11, 23.73], [0.44, 5.45, 21.84], [-0.42, 7.14, 19.9], [-0.42, 7.11, 31.33], [2.92, 4.6, 29.48], [-2.09, 2.1, 27.57], [2.92, 4.6, 25.65], [-2.09, 2.1, 23.75], [2.91, 4.62, 21.84], [-2.09, 2.1, 19.69], [0.42, 1.26, 31.33], [-0.42, 2.93, 29.48], [-1.25, 4.6, 27.57], [-0.42, 2.93, 25.65], [-1.25, 4.61, 23.73], [-0.44, 2.92, 21.84], [-1.22, 4.6, 19.9], [-1.25, 4.6, 31.33], [2.09, 2.09, 29.48], [1.25, 3.77, 27.57], [2.09, 2.1, 25.65], [1.25, 3.76, 23.73], [2.09, 2.1, 21.82], [1.22, 3.77, 19.9], [-2.09, 2.09, 31.33], [-2.93, 3.76, 29.48], [0.42, 1.26, 27.57], [-2.93, 3.77, 25.65], [0.42, 1.26, 23.73], [-2.91, 3.75, 21.84], [0.42, 1.23, 19.9]], "largest_force_eV_per_A": 0.039}, "run_times": ["structure search with the learned potential PET-MAD and D3 (65 atoms): 113 s on 16 vCPUs (AMD EPYC).", "r²SCAN+rVV10 relaxation of a slab in our DFT code, 5 runs (30 to 65 atoms): 22 to 191 s each on 16 vCPUs (AMD EPYC).", "r²SCAN+rVV10 single point of a slab in our DFT code, 5 runs (30 to 65 atoms): 26 to 253 s each on 16 vCPUs (AMD EPYC, Intel Xeon)."]}